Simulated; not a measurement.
{"formula": "Ca2HgF6", "space_group": "Immm", "property": "effective masses", "method": {"name": "r²SCAN without spin–orbit coupling or phonons, as the bare bands' conductivity masses, averaged over each edge's carriers at 300 K", "program": "The DFT code and BoltzTraP2 26.3.1", "known_error": "We have no test on bands as narrow as its holes', whose masses depend strongly on the functional, and whose real carriers often hop as small polarons, while in our tests the electrons' masses of 12 semiconductors were 8% off HSE06's."}, "notes": ["A carrier's mass is the harmonic mean over directions.", "The distance to the next band is the least at one k-point, among the states within 0.1 eV of the edge.", "Spin–orbit coupling on its heavy atoms can change the masses markedly.", "Values are capped at 50 mₑ. A heavier mass is only rough, and the interpolation's noise can make it far too light.", "Coordinates of k are in the reciprocal axes of the conventional cell.", "The remaining notes are on the crystal's structure and ground state.", "The gap of a halide in r²SCAN is typically 25 to 35% too narrow, by our tests.", "With spin–orbit coupling a gap in r²SCAN is usually too narrow, so it needn't be nearer the real one than the gap without."], "structure": {"cell": {"a": 3.866, "b": 5.486, "c": 11.645}, "sites": [["Ca", "4i", 0, 0, 0.3325], ["Hg", "2a", 0, 0, 0], ["F", "4h", 0, 0.243, 0.5], ["F", "8l", 0, 0.2531, 0.1691]], "relaxed_in": "r²SCAN", "starting_structure": "a calculated one from the Alexandria database"}, "values": {"electron_mass_mₑ": 0.73, "electron_masses_by_direction_mₑ": {"along a": 0.66, "along b": 0.69, "along c": 0.89}, "electron_density_of_states_mass_mₑ": 0.72, "effective_density_of_conduction_states_at_300_K_per_cm3": 1.5e+19, "conduction_bottom_at": "Γ", "distance_to_the_next_conduction_band_eV": 4.59, "hole_mass_mₑ": 4.0, "hole_masses_by_direction_mₑ": {"along a": 2.1, "along b": 3.5, "along c": "over 50"}, "hole_density_of_states_mass_mₑ": 6.3, "effective_density_of_valence_states_at_300_K_per_cm3": 4e+20, "valence_top_at": "zone-boundary point k = (0, 0, 1)", "distance_to_the_next_valence_band_eV": 0.08}, "ground_state": {"method": "r²SCAN", "program": "dft", "energy_above_hull_meV_per_atom": 1, "magnetic_order": "none"}, "notes_on_the_results": {"notes": ["Holes, whose edge lies at the zone-boundary point k = (0, 0, 1): 2.11 mₑ along a, 3.55 along b and 350 along c, with a harmonic mean of 3.95. Their density-of-states mass, with all bands and valleys, is 6.29 mₑ. At the edge's own wavevector, the next band lies 0.16 eV lower. Among the states within 0.1 eV of the edge, that vertical distance falls to about 0.08 eV."]}, "run_times": {"this_property": ["r²SCAN single point with band energies, 2 runs (9 atoms, 72 k-points): 12 s (bands at 81 k-points) and 16 s (bands at 77 k-points) on 4 vCPUs (Intel Xeon).", "r²SCAN single point with band energies, 3 runs (9 atoms, 72 k-points): from 5 s to 6 s (both of those: bands at 320 k-points) on 16 vCPUs, summing to 17 s.", "BoltzTraP2, band interpolation and Boltzmann transport (9 atoms, 4 bands, 414 irreducible k-points): 9 s on 4 vCPUs (AMD EPYC).", "Together these used 7.0 vCPU-minutes."]}}